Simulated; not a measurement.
{"step": "Ni(CH3CH(CH3)NC(CH2)NCH(CH3)CH3)* → Ni* + CH3CH(CH3)NC(CH2)NCH(CH3)CH3*", "face": "NiSi(111)", "about": "Part of a network of reactions for the thermal atomic layer deposition of NiSi on itself. The slab was cut from the crystal at rev-vdW-DF2's lattice (a = 5.156, b = 3.364, c = 5.600 Å), and is 8.2 Å thick, with its lowest 57% of atoms held and Ni and Si outermost. In rev-vdW-DF2 it had the lowest surface energy, by only 1 to 3%, of 39 endings of 9 low-index faces that aren't polar, each in its smallest cell, at chemical potentials midway between those of the film's equilibria with its two neighbouring solids. In rev-vdW-DF2's tests of this slab with Cl, CO and an adatom, a finer k-mesh than the energies' moved an energy of adsorption by up to 0.01 eV (0.8%), a wider cell (where the site was the same) by 0.009 eV (0.7%), and more held layers by 0.03 eV (2.3%), where the percentages are of those energies' mean size.", "method": "Plane-wave PAW DFT in our DFT code. rev-vdW-DF2 made the structures and vibrations, from starts that learned potentials proposed, and r²SCAN+rVV10, optB88-vdW and RPBE are single points on those structures. optB88-vdW is close kin to rev-vdW-DF2, so their agreement shows little, and RPBE has no dispersion, so it binds large fragments too weakly. A star marks what is adsorbed. Each fragment is alone in its cell on a clean face, where a film that grows is crowded and rough. Energies are electronic, with no zero-point energy unless they say so. The slab is Ni56Si64, with its lowest 68 atoms held, in a cell of 1.54 nm² by 27.5 Å, with a dipole correction. Its k-mesh is 2×2 shifted for structures and 3×3 shifted for energies, which are extrapolated from a Gaussian smearing of 0.2 eV. Each energy had a search for lower electronic states. rev-vdW-DF2's also tested for a magnet, and the other methods have spin only where it found one. Wavenumbers are with the slab held still, so by the reduced mass the stretch of a bond to one of its atoms is too low, by up to about half where that atom is much the lighter. Reactants and products are each at their lowest found, and apart, from runs that aren't among those timed here. Atoms count as bonded within 1.22 times the sum of their covalent radii plus 0.1 Å, and hollows of different stacking aren't told apart.", "search": "The learned potential PET-MAD began 32 scans, and refined the lowest, which it also tried at 24 other places. Another learned potential climbed from 32 copies of the lowest tops. DFT tried 4 of the lowest paths, and a lower one may exist. Moves between sites and conformers are taken to be faster than the step. One calculator jumped between all these structures, which is the likely cause of any warning on its trajectory's energy.", "known_errors": ["Against 15 barriers of small molecules on Ru, Rh, Ir and NiAl, derived from measurements (three are those of functionals that match molecular beams, one of them RPBE), the mean absolute error was 0.41 eV (46% of the mean size) in rev-vdW-DF2, 0.50 (55%) in r²SCAN+rVV10, 0.35 (39%) in optB88-vdW and 0.16 (18%) in RPBE. On average rev-vdW-DF2 put the 7 from the gas 0.56 eV (77%) too low, the 5 splittings on the surface 0.29 eV (31%) too low and the 3 recombinations 0.28 eV (22%) too high. In rev-vdW-DF2, 29 differences between them of over 0.2 eV (0.87 on average) were 58% off, and 86% had the right sign. So rev-vdW-DF2 missed our pass mark (0.2 eV and 25%, with differences under 50% off and 85% right in sign). RPBE met it. Trends between faces are barely tested. No measured case had a halogen, a precursor or a large ligand, or was on Mo or a silicide.", "In all 26 whole reactions that were checked against tabulated enthalpies (of metal halides, carbonyls and RuO₄), all four methods put the way from the gaseous precursor to the film too far uphill, by a mean 1.6 to 1.9 eV a molecule (47% to 57% of the mean size). Their spread doesn't show this error, and how it's shared among the steps is unknown.", "A random 162 steps were searched again on PET-MAD alone, about three times as hard and from another seed. In rev-vdW-DF2 its top was over 0.1 eV lower (about 14% of a typical barrier) in 24, and that much higher in 11. Only 10 of the lower ones were converged saddles that lead to the products, and those were at most 0.5 eV lower.", "As a test of the program alone, VASP made r²SCAN+rVV10 single points on the same structures for 1099 steps of smaller fragments without spin. Its barriers differed from our DFT code's by a mean 0.004 eV (0.6% of their mean size), and by at most 0.03."], "outcome": "The top is a saddle that was converged on DFT's forces, with a negative curvature along its mode. DFT relaxations from its two sides gave the structures before and after it. Those could stop at 0.05 eV/Å, so either may be a shelf and no true minimum.", "top_above_the_reactants_eV": {"rev-vdW-DF2": 0.71, "r²SCAN+rVV10": 0.77, "optB88-vdW": 0.71, "RPBE": 0.65, "range": "0.12 eV, 17% of their mean size (0.06 eV without RPBE)"}, "reaction_energy_eV": {"rev-vdW-DF2": -0.05, "r²SCAN+rVV10": -0.09, "optB88-vdW": 0.03, "RPBE": 0.1, "range": "0.19 eV, of values near zero (0.12 eV without RPBE)", "signs": "differ, but only by RPBE's"}, "rates": {"about": "By transition-state theory, at kT/h over the highest in free energy of the top and the two sides, with no tunnelling, diffusion or count of equivalent paths. Where two fragments meet, a constant is per site, and is to be multiplied by both coverages. The adsorbate's atoms vibrate harmonically on a rigid slab, with imaginary modes and those under 50 cm⁻¹ raised to that, which understates the entropy of what is loosely bound.", "°C": [200, 300, 400], "forward": {"rev-vdW-DF2_zero_point_change_to_the_top_eV": -0.03, "rev-vdW-DF2_prefactor_over_the_top_at_300_°C_per_s": "5.6e+12", "log10_rate_constant_per_s": {"rev-vdW-DF2": [5.6, 6.8, 7.7], "r²SCAN+rVV10": [4.9, 6.3, 7.3], "optB88-vdW": [5.5, 6.8, 7.7], "RPBE": [6.2, 7.4, 8.2], "range": [1.3, 1.1, 0.9], "range_without_RPBE": [0.7, 0.5, 0.4]}}, "backward": {"rev-vdW-DF2_zero_point_change_to_the_top_eV": -0.05, "rev-vdW-DF2_prefactor_over_the_top_at_300_°C_per_s": "9.6e+12", "log10_rate_constant_per_s": {"rev-vdW-DF2": [5.4, 6.7, 7.7], "r²SCAN+rVV10": [4.3, 5.9, 7.0], "optB88-vdW": [6.2, 7.4, 8.3], "RPBE": [7.6, 8.6, 9.2], "range": [3.3, 2.7, 2.2], "range_without_RPBE": [1.9, 1.5, 1.3]}}}, "in_rev-vdW-DF2": {"apart": {"Ni(CH3CH(CH3)NC(CH2)NCH(CH3)CH3)*": "Ni to 3 Si; C to 1 Si; N to 1 Si", "Ni*": "Ni to 3 Ni and 3 Si", "CH3CH(CH3)NC(CH2)NCH(CH3)CH3*": "C to 1 Si; N to 1 Ni and 1 Si; N to 1 Si"}, "along_the_path": {"before": {"eV_against_the_top_on_the_structures_mesh": -0.08, "parting_Ni1–N17_Å": 2.04, "bonded": "Ni to 2 Ni and 3 Si; C to 1 Si; C to 1 Ni; N to 1 Si"}, "top": {"eV_against_the_top_on_the_structures_mesh": 0.0, "parting_Ni1–N17_Å": 2.59, "bonded": "Ni to 2 Ni and 3 Si; C to 1 Si; N to 1 Si"}, "after": {"eV_against_the_top_on_the_structures_mesh": -0.4, "parting_Ni1–N17_Å": 4.41, "bonded": "Ni to 3 Ni and 3 Si; C to 1 Si; N to 1 Si"}}, "at_the_top": {"bonds_to_the_slab_Å": {"Ni1–Si(s)": [2.27, 2.29, 2.3], "Ni1–Ni(s)": [2.52, 2.59], "C2–Si(s)": [2.0], "N6–Si(s)": [1.74]}, "own_bonds_Å": {"C2–C5": 1.5, "C5–N6": 1.43, "N6–C7": 1.49, "C7–C9": 1.53, "C7–C13": 1.53, "C5–N17": 1.32, "N17–C18": 1.49, "C18–C20": 1.53, "C18–C24": 1.53}, "bader_charge_e": -1.51, "bader_charges_e": {"Ni1": -0.15, "C2": -0.55, "C5": 0.88, "N6": -1.41, "C7": 0.34, "C9": 0.02, "C13": 0.02, "N17": -1.05, "C18": 0.33, "C20": 0.03, "C24": 0.01}, "work_function_eV": {"clean": 4.92, "with_it": 4.25}, "d_band_centre_of_the_bonded_atoms_when_clean_eV": -2.1, "largest_move_of_a_slab_atom_Å": 0.28, "wavenumbers_cm-1": "56i 34 44 76 78 118 120 134 160 170 183 201 208 221 246 251 261 296 317 359 385 408 415 455 505 545 627 656 736 771 836 876 895 902 915 917 948 965 1023 1035 1085 1098 1106 1119 1138 1156 1171 1292 1294 1316 1341 1342 1344 1360 1362 1380 1418 1419 1426 1427 1431 1440 1444 1448 1452 2881 2898 2922 2936 2936 2939 2967 2992 2998 2998 3003 3004 3018 3022 3035 3037", "structure_Å": "Ni1 0.00 0.00 0.66; C2 -3.12 3.06 1.85; H3 -3.31 4.08 2.21; H4 -3.82 2.35 2.31; C5 -1.68 2.65 1.98; N6 -0.72 3.65 1.65; C7 0.17 4.14 2.74; H8 0.65 5.04 2.30; C9 -0.66 4.59 3.94; H10 -0.01 5.05 4.70; H11 -1.42 5.32 3.64; H12 -1.17 3.73 4.41; C13 1.29 3.17 3.14; H14 1.88 2.87 2.26; H15 1.97 3.67 3.85; H16 0.88 2.27 3.60; N17 -1.25 1.47 2.39; C18 -2.04 0.70 3.37; H19 -2.61 1.44 3.97; C20 -1.04 0.00 4.30; H21 -0.36 0.72 4.77; H22 -0.43 -0.71 3.71; H23 -1.57 -0.55 5.08; C24 -3.04 -0.32 2.84; H25 -3.75 0.12 2.12; H26 -3.62 -0.73 3.68; H27 -2.53 -1.16 2.34; Ni(s) 1.53 -0.44 -1.39; Si(s) 0.92 1.67 -0.62; Si(s) -1.98 -0.58 -0.30; Ni(s) -1.52 1.73 -0.38; Si(s) 0.81 -2.09 0.19; Si(s) -3.48 2.93 -0.11; Si(s) -0.31 3.80 -0.04"}}, "notes": ["Whatever has over nine atoms other than H is in a wider cell than the rest. Each energy is taken against its own cell's clean slab."], "run_times": ["a search for a fragment's poses with the learned potential PET-MAD (147 atoms): 3,458 s on 16 vCPUs (Intel Xeon).", "a search for a step's saddles with the learned potential PET-MAD (147 atoms): 2,427 s on 16 vCPUs (Intel Xeon).", "rev-vdW-DF2 search for a saddle and its ends in our DFT code, with the learned potential PET-MAD choosing the steps, 2 runs (147 atoms): 900 to 1,350 s each on 16 vCPUs (AMD EPYC).", "rev-vdW-DF2 relaxation of a slab in our DFT code (120 atoms): 55 s on 16 vCPUs (AMD EPYC).", "rev-vdW-DF2 single point on a slab in our DFT code, with a search for lower electronic states, 3 runs (120 to 147 atoms): 36 to 666 s each on 16 vCPUs (AMD EPYC).", "r²SCAN+rVV10 single point on a slab in our DFT code, with a search for lower electronic states, 2 runs (120 to 147 atoms): 214 to 273 s each on 16 vCPUs (AMD EPYC).", "optB88-vdW single point on a slab in our DFT code, with a search for lower electronic states, 2 runs (120 to 147 atoms): 69 to 119 s each on 16 vCPUs (AMD EPYC).", "RPBE single point on a slab in our DFT code, with a search for lower electronic states, 2 runs (120 to 147 atoms): 54 to 106 s each on 16 vCPUs (AMD EPYC, Intel Xeon).", "searches for saddles and their ends with a learned potential, and not DFT (147 atoms): 32 s on one shared H100.", "rev-vdW-DF2 force constants of an adsorbate by finite differences in our DFT code, 5 runs (147 atoms): 824 to 3,056 s each on 16 vCPUs (AMD EPYC, Intel Xeon)."]}